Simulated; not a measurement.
{"material": "amorphous Co₅₉Zr₂₀Fe₁₅B₆", "nominal_atomic_percent": {"B": 6.0, "Co": 59.0, "Fe": 15.0, "Zr": 20.0}, "how_its_cells_were_made": "The learned potential PET-OMat-S 1.0 cooled 4 melts of about 100 atoms (starting temperature 3000 to 3700 K) at 81 to 100 K/ps, with its pressure corrected to DFT's, to 45% of their starting temperature, and then to 300 K in a few ps. VASP, in r²SCAN at one k-point, with collinear spin from a ferromagnetic start, then relaxed each glass's atoms and volume at 0 K. So fast a quench leaves more disorder than a real glass has, and the composition may really crystallise or unmix.", "cell": "Number 4 of 4. One cell's values scatter about the glass's.", "atoms_in_the_cell": {"B": 6, "Co": 60, "Fe": 15, "Zr": 20}, "structure": {"method": "A learned potential's quench, relaxed in r²SCAN by VASP.", "cubic_cell_side_angstrom": 10.933, "positions_angstrom": {"B": [[2.45, 0.3, 1.06], [7.94, 2.15, 2.68], [3.27, 0.35, 4.36], [10.04, 0.03, 1.66], [1.27, 8.64, 3.36], [10.13, 2.66, 10.51]], "Co": [[9.11, 7.42, 3.61], [4.73, 2.16, 7.16], [10.45, 10.6, 5.3], [3.14, 1.15, 8.47], [2.71, 2.03, 10.69], [9.19, 0.83, 3.47], [1.5, 5.43, 6.17], [0.58, 4.07, 4.29], [7.56, 5.62, 3.44], [10.62, 6.79, 7.22], [3.26, 4.48, 0.07], [4.61, 7.84, 2.05], [8.62, 5.5, 7.79], [5.26, 6.15, 3.58], [7.92, 3.89, 1.6], [1.26, 5.09, 2.03], [6.72, 0.83, 3.77], [10.56, 2.01, 4.96], [8.77, 2.22, 9.01], [8.62, 7.23, 6.03], [10.2, 9.41, 3.17], [5.6, 10.04, 8.6], [9.9, 5.58, 5.2], [4.78, 1.57, 4.88], [9.72, 1.01, 7.09], [6.52, 1.44, 1.44], [6.19, 6.24, 7.24], [0.54, 1.97, 9.11], [3.66, 6.55, 7.49], [1.84, 10.71, 10.02], [8.85, 1.51, 0.75], [9.86, 5.29, 2.89], [4.91, 3.02, 0.91], [3.63, 5.53, 2.15], [3.73, 10.85, 6.46], [2.15, 9.77, 5.1], [3.02, 9.74, 2.7], [6.83, 2.69, 10.44], [0.8, 6.51, 3.87], [6.96, 7.94, 2.67], [10.65, 4.54, 9.25], [4.97, 8.42, 6.6], [7.46, 4.89, 5.73], [7.88, 10.42, 1.98], [6.34, 1.39, 8.54], [1.33, 5.93, 10.78], [0.55, 8.75, 8.44], [1.03, 3.57, 0.03], [5.58, 10.07, 1.79], [2.26, 7.5, 1.88], [3.41, 9.19, 0.42], [7.34, 0.16, 10.4], [2.88, 4.8, 4.19], [10.15, 4.98, 0.61], [6.06, 10.93, 6.41], [7.09, 6.26, 9.56], [4.71, 2.99, 9.45], [0.6, 1.19, 0.65], [8.02, 10.89, 8.02], [1.26, 8.24, 10.53]], "Fe": [[4.81, 5.27, 9.1], [9.75, 9.32, 7.16], [0.9, 9.67, 1.29], [9.3, 8.85, 1.1], [1.56, 6.56, 8.53], [8.41, 4.42, 10.13], [8.75, 3.59, 4.15], [10.89, 7.17, 1.65], [8.41, 6.45, 1.24], [5.15, 7.63, 9.1], [4.28, 0.92, 2.51], [3.5, 6.92, 10.67], [0.1, 8.25, 5.28], [6.51, 7.31, 5.12], [6.77, 3.92, 8.25]], "Zr": [[8.12, 9.78, 4.92], [5.83, 3.44, 3.38], [9.74, 7.08, 9.81], [3.11, 9.06, 8.43], [2.35, 3.88, 8.51], [10.04, 10.65, 9.92], [2.35, 2.43, 5.62], [7.45, 2.12, 6.09], [2.63, 2.89, 2.31], [3.03, 7.35, 4.85], [1.05, 0.43, 3.35], [10.38, 3.6, 6.92], [6.72, 8.57, 0.05], [1.1, 0.1, 7.25], [5.12, 9.61, 4.27], [5.88, 5.52, 0.79], [4.7, 0.42, 10.59], [10.4, 2.83, 2.17], [7.36, 8.42, 7.83], [4.7, 4.51, 6.14]]}}, "density": {"method": "The volume that VASP's r²SCAN gave after the learned potential's quench.", "known_error": "Against 31 measured amorphous metals it was 3% high on average, and its root-mean-square error in a change was 9%.", "g_per_cm3": 7.96}}